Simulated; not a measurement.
{"formula": "Ba3ScNb2O9", "space_group": "P-3m1", "property": "electric field gradients and quadrupole couplings", "method": {"name": "r²SCAN", "program": "dft", "known_error": "In our tests on 74 crystals, 83 quadrupole couplings of various elements lay typically 10% from the measured ones, and within 25% four times in five, though small ones can be far off."}, "notes": ["The gradients are for atoms at rest. Vzz is the tensor's principal value of largest size. A coupling is the size of eQVzz/h, for the isotope's tabulated quadrupole moment Q (Stone, IAEA, INDC(NDS)-0833, 2021). A site's number counts its element's sites in the structure's order."], "caution": "Some of these results are doubtful; see the notes after them.", "structure": {"cell": {"a": 5.818, "c": 7.125}, "sites": [["Ba", "1a", 0, 0, 0], ["Ba", "2d", "1/3", "2/3", 0.3354], ["Sc", "1b", 0, 0, 0.5], ["Nb", "2d", "1/3", "2/3", 0.8304], ["O", "3e", 0.5, 0, 0], ["O", "6i", 0.1709, 0.8291, 0.6731]], "relaxed_in": "r²SCAN", "starting_structure": "a calculated one from the Alexandria database"}, "values": {"sites": {"Ba1": {"Vzz_1e21_V_per_m2": -0.66, "asymmetry": 0.0, "isotope": "137Ba", "quadrupole_coupling_size_MHz": 3.77, "highest_NQR_line_MHz": 1.89}, "Ba2": {"Vzz_1e21_V_per_m2": 0.27, "asymmetry": 0.0, "isotope": "137Ba", "quadrupole_coupling_size_MHz": 1.54, "highest_NQR_line_MHz": 0.768}, "Sc": {"Vzz_1e21_V_per_m2": -0.26, "asymmetry": 0.0, "isotope": "45Sc", "quadrupole_coupling_size_MHz": 1.37, "highest_NQR_line_MHz": 0.295}, "Nb": {"Vzz_1e21_V_per_m2": 0.18, "asymmetry": 0.0, "Vzz_axis": "along c", "isotope": "93Nb", "quadrupole_coupling_size_MHz": 1.36, "highest_NQR_line_MHz": 0.226}, "O1": {"Vzz_1e21_V_per_m2": 1.04, "asymmetry": 0.03, "isotope": "17O", "quadrupole_coupling_size_MHz": 0.643, "highest_NQR_line_MHz": 0.193}, "O2": {"Vzz_1e21_V_per_m2": 0.23, "asymmetry": 0.58, "isotope": "17O", "quadrupole_coupling_size_MHz": 0.141, "highest_NQR_line_MHz": 0.04}}}, "ground_state": {"method": "r²SCAN", "program": "dft", "energy_above_hull_meV_per_atom": 6, "magnetic_order": "none", "kind_of_order_is_decided_in_this_method": false}, "notes_on_the_results": {"notes": ["By Löwdin's projections, Nb's d orbitals hold 3.19 electrons, and dxy + dx²−y² − (dxz + dyz)/2 − dz² is −0.01, with z along the axis of Vzz. These counts move charge from anions to cations, so they compare only between sites with like neighbours, and to about 0.03 electron. A positive imbalance makes Vzz more positive, but uneven p orbitals, which aren't counted, often outweigh it.", "At Ba1, Ba2, Sc, O1 and O2, a coarser mesh of k-points may change the gradient by up to a quarter, or by 0.04 × 10²¹ V/m² where it is small.", "The remaining notes are on the crystal's structure and ground state.", "The magnetic order is undecided, since the lowest states are too close to rank with confidence.", "The ground state's Fermi level lies about 0.4 eV above a gap of about 3.0 eV, with 1 electron between them for every 15 atoms."]}, "run_times": {"this_property": ["r²SCAN single point with electric field gradients, 2 runs (15 atoms): 7 s (525 k-points) and 10 s (972 k-points) on 16 vCPUs (AMD EPYC).", "r²SCAN single point (15 atoms, 525 k-points): 9 s on 16 vCPUs (AMD EPYC).", "Together these used 6.9 vCPU-minutes."]}}